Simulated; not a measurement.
{"formula": "CaMnAl4SiO3(PO4)3(OH)5", "space_group": "C2/m", "property": "altermagnetism and spin splitting", "method": {"name": "r²SCAN+U (U = 1.7 eV on Mn)", "program": "dft", "known_error": "Its classing of a given order agreed with a second analysis for all 137 antiferromagnets in our tests, so it is as sure as the calculated order and structure."}, "notes": ["In the calculated order, spins are opposed in all of the Mn–Mn pairs at 5.86 Å and in none at 7.32 Å. The real crystal's pattern can be another.", "The remaining notes are on the crystal's structure and ground state.", "In our tests on oxides of divalent Mn or Ni, the gap in r²SCAN with a U was mostly too narrow, by up to 1.8 eV.", "r²SCAN+U can choose the wrong magnetic order, or give one to a crystal that really has none."], "structure": {"cell": {"a": 17.171, "b": 11.471, "c": 7.319, "beta": 113.78}, "sites": [["Ca", "4g", 0, 0.2424, 0], ["Mn", "4i", 0.2134, 0, 0.9474], ["Al", "8j", 0.1176, 0.3714, 0.7707], ["Al", "8j", 0.1322, 0.1337, 0.4978], ["H", "4i", 0.173, 0, 0.3024], ["H", "4i", 0.31, 0, 0.6263], ["H", "4i", 0.3614, 0, 0.9374], ["H", "8j", 0.046, 0.2903, 0.4536], ["Si", "4i", 0.4479, 0, 0.6628], ["P", "4i", 0.0337, 0, 0.7669], ["P", "8j", 0.2097, 0.2457, 0.194], ["O", "4i", 0.0929, 0, 0.6462], ["O", "4i", 0.0957, 0, 0.9849], ["O", "4i", 0.1776, 0, 0.4383], ["O", "4i", 0.3473, 0, 0.0564], ["O", "4i", 0.3674, 0, 0.7298], ["O", "4i", 0.4056, 0, 0.418], ["O", "8j", 0.0043, 0.3835, 0.7548], ["O", "8j", 0.0228, 0.1094, 0.2828], ["O", "8j", 0.0885, 0.2585, 0.5779], ["O", "8j", 0.1384, 0.2684, 0.9863], ["O", "8j", 0.1639, 0.2241, 0.3307], ["O", "8j", 0.2306, 0.1474, 0.7391], ["O", "8j", 0.2376, 0.3617, 0.8151]], "relaxed_in": "r²SCAN+U (U = 1.7 eV on Mn)", "starting_structure": "a calculated one from the Materials Project"}, "values": {"is_altermagnet": false, "largest_spin_moment_within_a_sphere_μB": 4.22}, "ground_state": {"method": "r²SCAN+U", "program": "dft", "energy_above_hull_meV_per_atom": 0, "magnetic_order": "antiferromagnetic"}, "notes_on_the_results": {"notes": ["It isn't an altermagnet, since an inversion takes one spin's atoms to the other's, which makes the two spins' bands the same at every k-point. None of the orders that were searched is one."]}}